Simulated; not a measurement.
{"fragment": "H", "formula": "H", "face": "ScSi(010)", "about": "Part of a network of reactions for the thermal atomic layer deposition of ScSi on itself. The slab was cut from the crystal at rev-vdW-DF2's lattice (a = 3.975, b = 9.870, c = 3.658 Å), and is 7.6 Å thick, with its lowest 50% of atoms held and Sc and Si outermost. In rev-vdW-DF2 it had the lowest surface energy of 26 endings of 9 low-index faces that aren't polar, each in its smallest cell, at chemical potentials midway between those of the film's equilibria with its two neighbouring solids. In rev-vdW-DF2's tests of this slab with Cl, CO and an adatom, a finer k-mesh than the energies' moved an energy of adsorption by up to 0.01 eV (0.6%), a wider cell (where the site was the same) by 0.007 eV (0.3%), and more held layers by 0.02 eV (1.1%), where the percentages are of those energies' mean size. Its low work function can bring the program's warning of density in the vacuum, but 7.5 Å more vacuum moved the energies of HN(CH₃)₂, CH₃ and Br by at most 0.001 eV (0.1% of their binding).", "method": "Plane-wave PAW DFT. rev-vdW-DF2 made the structures and vibrations, from starts that learned potentials proposed, and r²SCAN+rVV10, optB88-vdW and RPBE are single points on those structures. optB88-vdW is close kin to rev-vdW-DF2, so their agreement shows little, and RPBE has no dispersion, so it binds large fragments too weakly. A star marks what is adsorbed. Each fragment is alone in its cell on a clean face, where a film that grows is crowded and rough. Energies are electronic, with no zero-point energy unless they say so. The slab is Sc32Si32, with its lowest 32 atoms held, in a cell of 1.16 nm² by 22.5 Å, with a dipole correction. Its k-mesh is 2×2 shifted for structures and 3×3 for energies, which are extrapolated from a Gaussian smearing of 0.2 eV. Each energy had a search for lower electronic states. rev-vdW-DF2's also tested for a magnet, and the other methods have spin only where it found one. Free molecules and solids were relaxed in rev-vdW-DF2 too, in cells and meshes of their own, and each method has one cutoff for them and the slab. Atoms count as bonded within 1.22 times the sum of their covalent radii plus 0.1 Å, and hollows of different stacking aren't told apart. Wavenumbers are with the slab held still, so by the reduced mass the stretch of a bond to one of its atoms is too low, by up to about half where that atom is much the lighter.", "search": "The learned potential PET-MAD relaxed 32 starts, which were made by docking it at random sites. Another learned potential relaxed 48 more starts. DFT relaxed 3 of the proposed structures.", "known_errors": ["Against 9 binding energies of H, O and small molecules on Ru, Rh and Ir, derived from measurements, the mean absolute error was 0.33 eV (29% of the mean size) in rev-vdW-DF2, 0.49 (43%) in r²SCAN+rVV10, 0.33 (29%) in optB88-vdW and 0.29 (25%) in RPBE. In rev-vdW-DF2, all of them were too strong. RPBE's error is mostly that of NH₃ and two alkanes, which it binds too weakly or not at all. In rev-vdW-DF2, 7 differences between them of over 0.2 eV (0.61 on average) were 25% off, and 100% had the right sign. So rev-vdW-DF2 missed our pass mark (0.2 eV and 25%, with differences under 50% off and 85% right in sign). Trends between faces are barely tested. No measured case had a halogen, a precursor or a large ligand, or was on Mo or a compound.", "A random 75 early fragments were searched again, about three times as hard and from another seed. In rev-vdW-DF2 that found a state over 0.1 eV lower (3% of a mean formation energy) in 6 of them, by at most 0.8 eV. The larger ones among them had had about 50 to 65 starts on PET-MAD, where later ones have 112."], "formation_energy_eV": {"reaction": "0.5 H2(g) → H*", "rev-vdW-DF2": -0.38, "r²SCAN+rVV10": -0.43, "optB88-vdW": -0.41, "RPBE": -0.3, "range": "0.13 eV, 34% of their mean size (0.05 eV without RPBE)", "signs": "agree"}, "in_rev-vdW-DF2": {"bonded": "H to 2 Sc", "bonds_to_the_slab_Å": {"H1–Sc(s)": [2.06, 2.06]}, "bader_charge_e": -0.64, "work_function_eV": {"clean": 2.93, "with_it": 3.1}, "d_band_centre_of_the_bonded_atoms_when_clean_eV": 1.38, "largest_move_of_a_slab_atom_Å": 0.23, "wavenumbers_cm-1": "588 878 931", "poses_and_their_eV_above_it_on_the_structures_mesh": [["H to 2 Sc", 0.0], ["H to 2 Sc", 0.35]], "structure_Å": "H1 0.00 0.00 1.37; Sc(s) 1.11 1.21 0.12; Sc(s) -1.11 -1.20 0.12"}, "run_times": ["a search for a fragment's poses with the learned potential PET-MAD (65 atoms): 51 s on 16 vCPUs (AMD EPYC).", "relaxations with a learned potential, and not DFT (65 atoms): 3 s on one shared H100.", "rev-vdW-DF2 relaxation of a slab, 4 runs (64 to 65 atoms): 33 to 140 s each on 16 vCPUs (AMD EPYC, Intel Xeon).", "rev-vdW-DF2 single point on a slab, with a search for lower electronic states, 3 runs (64 to 65 atoms): 38 to 219 s each on 16 vCPUs (AMD EPYC, Intel Xeon).", "r²SCAN+rVV10 single point on a slab, with a search for lower electronic states, 2 runs (64 to 65 atoms): 138 to 267 s each on 16 vCPUs (Intel Xeon).", "optB88-vdW single point on a slab, with a search for lower electronic states, 2 runs (64 to 65 atoms): 40 to 47 s each on 16 vCPUs (AMD EPYC).", "RPBE single point on a slab, with a search for lower electronic states, 2 runs (64 to 65 atoms): 24 to 60 s each on 16 vCPUs (AMD EPYC, Intel Xeon).", "rev-vdW-DF2 force constants of an adsorbate by finite differences in the DFT code (65 atoms): 60 s on 16 vCPUs (AMD EPYC)."]}